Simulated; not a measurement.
{"formula": "Zn(N3)2", "space_group": "P2_1/c", "property": "point defect", "of": {"defect": "Si on N's site", "site": ["N", "4e", 0.1965, 0.74, 0.6392]}, "method": {"name": "r²SCAN+rVV10 supercell at one k-point, searched from several starting structures in PBEsol, corrected for its size, and set against HSE06's band edges", "program": "VASP 6.6.1, with our DFT code for the band edges and the permittivity, and pydefect 0.10.1 for the correction", "known_error": "Twenty-four acceptors' levels were 0.26 eV from measured ones on average, and mostly too deep; formation energies were 0.5 eV off for Schottky and Frenkel pairs, nearly all in halides, and a like calculation of neutral oxygen vacancies was 0.8 eV off."}, "notes": ["Only the nearest neighbours are listed, so longer bonds may be left out.", "The remaining notes are on the crystal's structure and ground state.", "r²SCAN makes azides too stable beside N₂. So an azide can seem stable though the real one would release energy by giving off N₂.", "The gap in r²SCAN+rVV10 is typically 20 to 30% too narrow, by our tests."], "caution": "Some of these results are doubtful; see the notes after them.", "structure": {"cell": {"a": 3.433, "b": 16.053, "c": 7.275, "beta": 111.31}, "sites": [["Zn", "4e", 0.0558, 0.0847, 0.1026], ["N", "4e", 0.1604, 0.5378, 0.6741], ["N", "4e", 0.1965, 0.74, 0.6392], ["N", "4e", 0.2962, 0.7016, 0.2324], ["N", "4e", 0.3633, 0.0961, 0.5355], ["N", "4e", 0.3938, 0.6386, 0.3318], ["N", "4e", 0.4065, 0.5677, 0.8233]], "relaxed_in": "r²SCAN+rVV10", "starting_structure": "a calculated one from the Materials Project"}, "values": {"stable_charges": null, "transition_levels": null, "formation_energy_with_fermi_level_at_valence_band_top_eV": null, "formation_energy_with_fermi_level_in_mid_gap_eV": null}, "ground_state": {"method": "r²SCAN+rVV10", "program": "our DFT code", "energy_above_hull_meV_per_atom": 405, "magnetic_order": "none"}, "notes_on_the_results": {"notes": ["Charges from +3 to −1 were calculated, in a supercell of 112 atoms whose images lie 9.1 Å apart. There, at one mean-value k-point, away from Γ, VASP relaxed 13 defect structures with PBEsol, and then, with r²SCAN+rVV10, the best at each charge that the defect held. A relaxation stops, often at its first step in the second functional, once it is predicted to gain under 4 meV more in the first or 8 meV in the second, and that gain is counted. One that runs out of steps may have up to 50 meV left. The size correction (after Kumagai and Oba) uses a static permittivity of 3.7 to 7.2 by axis. Of two sites it is on the one that is lowest at a charge of −1, by 0.42 eV in PBEsol. Its other charges were started only there, and on another site its levels may differ. Of the six sites that N has, only three were calculated.", "The band edges are HSE06's, by our DFT code, 4.9 eV apart. Aligned by the mean electrostatic potential, HSE06's valence-band top lies 0.51 eV below r²SCAN+rVV10's, and its conduction-band bottom 0.52 eV above r²SCAN+rVV10's, whose gap is 3.88 eV with the supercell's settings. Unless it is said below, a deep level stays put while those edges move, so its depth changes by that edge's shift.", "The defect's levels aren't settled, since at a charge of +3 and −1 the whole cell rearranged. Started from the same rearrangement, the perfect supercell gains nothing that matters in PBEsol, so the rearrangement is the defect's own, and reaches too far for this cell.", "The study goes on without counting those runs of the defect, so none of the numbers below is settled. That leaves no calculated state at a charge of +3, though one there may be stable. It may lie far lower, so any formation energy below may be far too high, and any charge beyond those that were calculated is a guess. As the Fermi level rises through the gap, the defect's charge goes from +2 to 0, then −1. (+2/0) isn't settled: it comes out 1.77 eV above the valence-band top and 3.14 eV below the conduction-band bottom, but would move towards the trapped hole's level by as much as that one is too deep, divided by its change of charge. The crossing (+2/−1) doesn't depend on that, and lies 2.32 eV above the valence-band top. (0/−1) lies 3.44 eV above the valence-band top and 1.47 eV below the conduction-band bottom: its hole traps itself on and around one N (one with 1 N and 2 Zn neighbours). That comes from the closed shell's own orbital, counted from the band edge, which avoids the self-interaction that spreads such a carrier. This level moves with that edge, so HSE06's shift is no part of its depth.", "At a charge of −1, it has 1 N at 1.59 Å, where N had 1 N at 1.13 Å, and lies 0.7 Å off the site. At a charge of +2, with one unpaired electron and 58% of the atoms' spin on two N, it has 4 N at 1.84 to 2.17 Å, where N had 1 N at 1.13 Å, and lies 1.8 Å off the site, and 2 N atoms have moved 0.8 to 0.9 Å off their sites. At a charge of 0 the defect has the trapped hole. 42% of its orbital is on one N, with 28% on one Si and 13% on another N nearby. The first N's bond to N, of 1.28 Å, shortens by 0.02 Å, and its 2 bonds to Zn, of 1.91 Å, lengthen by 0.02 Å. At one Si, the angle between its two bonds opens from 134° to 171°.", "Formation energy, not settled: 5.62 eV with the Fermi level in mid-gap (2.09 eV at the valence-band top and 4.15 eV at the conduction-band bottom), with chemical potentials, counted from the elements at 0 K, of −3.98 eV for Si and 0.00 eV for N, in equilibrium with solid Zn₃N₂ from the Materials Project and solid ZnSiN₂ from the Materials Project. By these energies the crystal can't form from N₂ at 1000 K and 1 bar (−1.03 eV for N), so, of the growths that its competing phases allow, the one that needs the least of that gas is taken, whether or not it is the best. These energies put the crystal 370 meV per atom above its competing phases of other formulas, so it is taken as level with them, which narrows the chemical potentials' range or fixes them.", "At a charge of 0 the defect can capture an electron from the conduction-band bottom, which frees 1.47 eV. Its luminescence isn't settled, since its levels aren't, so these numbers are only for information. The atoms then move, by 8.2 amu^½ Å in mass-weighted distance, and give 0.64 eV to phonons, so the emission peaks at 0.83 eV. Of that relaxation, 0.24 eV is the correction for the cell's size, mostly for the ions' polarisation beyond it. The motion and its forces are only those within the cell. By the forces that set off that motion, the phonons' mean energy is 75 meV, and so the Huang–Rhys factor is 8.5. That makes the band 0.52 eV wide at half its height in the cold, and 0.55 eV at 300 K. The two states' parabolas cross 0.27 eV up, which is the classical barrier to capture without light. Any error in HSE06's gap passes into these energies.", "At a charge of +3 and −1 at least one starting structure didn't settle, or rearranged the whole cell, and is left out. It didn't settle on every site, so a lower one may have been missed.", "These further numbers aren't settled. States at a charge of +3 and −1 aren't counted, since the whole cell rearranged. If they are counted, then by r²SCAN+rVV10's own states, at +3, +2, +1, 0 and −1, without the trapped one, (+3/+2) lies 1.37 eV above the valence-band top, and (0/−1) lies 2.22 eV above the valence-band top."]}, "run_times": {"this_property": ["Our DFT code, r²SCAN single point, 2 runs (28 atoms): 15 s (28 k-points) and 26 s (120 k-points) on 4 vCPUs (Intel Xeon).", "Our DFT code, r²SCAN single point with band energies, 2 runs (28 atoms): 10 s (48 k-points, bands at 4 k-points) and 17 s (28 k-points, bands at 75 k-points) on 16 vCPUs.", "Our DFT code, r²SCAN single point with band energies, 2 runs (28 atoms, 28 k-points): 17 s (bands at 36 k-points) and 17 s (bands at 10 k-points) on 4 vCPUs (Intel Xeon 6975P-C).", "Our DFT code, HSE06 single point with band energies (28 atoms, 18 k-points, bands at 5 k-points): 2.5 min on 16 vCPUs (AMD EPYC).", "Our DFT code, r²SCAN DFPT Γ-point phonons, permittivity and Born charges with their ground state (28 atoms, 28 k-points, further k-points of its own for the field's response): 2.4 min on 4 vCPUs (AMD EPYC 9R45).", "pydefect, finite-size charge corrections, 30 runs: 2 to 11 s each on 4 vCPUs, summing to 2.3 min.", "Its runs, timed or not, include those on the perfect crystal, and any on an element, but not those behind its hull of competing phases."]}}